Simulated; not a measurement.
{"formula": "Cd2(SO4)(OH)2", "space_group": "C2/c", "property": "point defect", "of": {"defect": "interstitial Cd"}, "method": {"name": "r²SCAN supercell at one k-point, searched from several starting structures in PBEsol, relaxed in VASP, given its energies by single points in our DFT code, corrected for its size, and set against HSE06's band edges", "program": "VASP 6.6.1 for the supercells' structures, with our DFT code for their energies, our DFT code for the band edges and the permittivity, and pydefect 0.10.1 for the correction", "known_error": "This sort of defect wasn't checked systematically, but donors' levels deeper than 0.1 eV were 0.4 eV from measured ones on average, and anion vacancies' 0.6 eV; formation energies were 0.5 eV off for Schottky and Frenkel pairs, nearly all in halides, and a like calculation of neutral oxygen vacancies was 0.8 eV off. All those tests but the oxygen vacancies' had VASP's energies for the supercells, and not our DFT code's. The cells weren't relaxed again in our DFT code, which would usually change the energies only slightly. A capture's relaxation and emission peak are more sensitive to that."}, "notes": ["Charges from +2 to 0 were calculated, in a supercell of 88 atoms whose images lie 10.1 Å apart. There, at one mean-value k-point, away from Γ, VASP relaxed seven defect structures with PBEsol, and then, with r²SCAN, the best at each charge that the defect held. A relaxation stops, often at its first step in the second functional, once it is predicted to gain under 4 meV more in the first or 8 meV in the second, and that gain is counted. One that runs out of steps may have up to 50 meV left. The size correction (after Kumagai and Oba) uses a static permittivity of 7.0 to 8.1 by axis.", "The remaining notes are on the crystal's structure and ground state.", "The gap in r²SCAN is typically 20 to 30% too narrow, by our tests."], "caution": "Some of these results are doubtful; see the notes after them.", "values": {"host_band_gap_eV": 4.57, "stable_charges": [2, 0], "further_charges_may_be_stable": true, "transition_levels": [{"charges": "+2/0", "above_valence_band_eV": 3.54, "below_conduction_band_eV": 1.03}], "formation_energy_with_fermi_level_at_valence_band_top_eV": {"+2": -3.76, "+1": -0.02, "0": 3.33}, "formation_energy_with_fermi_level_in_mid_gap_eV": 0.81, "growth_for_these_energies": {"favours_the_defect": "most", "chemical_potentials_from_elements_at_0_K_eV": {"Cd": -0.55}, "in_equilibrium_with": ["H₂ gas at 1000 K and 1 bar", "solid CdO from the Materials Project", "solid CdS from the Materials Project"]}, "opposite_growth": {"chemical_potentials_from_elements_at_0_K_eV": {"Cd": -1.76}, "in_equilibrium_with": ["O₂ gas at 1000 K and 1 bar", "solid CdSO₄·H₂O from the Materials Project"], "adds_to_formation_energy_eV": 1.21}, "capture_of_a_carrier": {"charge_before": 0, "captures": "hole", "zero_phonon_line_eV": 3.35, "relaxation_energy_eV": 1.36, "mean_phonon_energy_meV": 50, "huang_rhys_factor": null, "classical_barrier_to_nonradiative_capture_eV": null, "emission_peak_if_radiative_eV": 1.99, "emission_width_at_300_K_eV": 0.71}}, "structure": {"cell": {"a": 11.602, "b": 7.753, "c": 6.485, "beta": 116.74}, "sites": [["Cd", "8f", 0.2487, 0.0974, 0.1866], ["H", "8f", 0.0904, 0.1398, 0.6931], ["S", "4e", 0, 0.3132, 0.25], ["O", "8f", 0.0417, 0.2056, 0.108], ["O", "8f", 0.1093, 0.4248, 0.4058], ["O", "8f", 0.1816, 0.1335, 0.7995]], "relaxed_in": "r²SCAN", "starting_structure": "a calculated one from the Materials Project"}, "ground_state": {"method": "r²SCAN", "program": "our DFT code", "energy_above_hull_meV_per_atom": 0, "magnetic_order": "none"}, "notes_on_the_results": {"notes": ["Aligned by the mean electrostatic potential, HSE06's valence-band top lies 0.79 eV below r²SCAN's, and its conduction-band bottom 0.43 eV above r²SCAN's, whose gap is 3.35 eV with the supercell's settings. Unless it is said below, a deep level stays put while those edges move, so its depth changes by that edge's shift.", "The formation energies and levels are from single points in our DFT code with r²SCAN, at the same k-point, on the structures that VASP relaxed: the perfect cell's and the defect's at charges of +2, +1 and 0. The elements' energies are our DFT code's too, as the chemical potentials are. The structures, the spins, the orbitals that decide which states count and the relaxation that follows a capture are VASP's. So are r²SCAN's own gap and band edges above, and the energy by which the perfect crystal traps a carrier, which therefore compares only roughly with the energies here.", "The level (+2/0) takes more than one electron at once (negative U), and there the charge +1 lies 0.20 eV higher.", "At a charge of +2, it has 2 H at 2.29 Å, 6 O at 2.29 to 2.36 Å, 3 S at 2.96 to 3.27 Å and 2 Cd at 3.15 Å. At a charge of 0, it has 2 H at 2.35 to 2.46 Å, 4 O at 2.57 to 2.83 Å, 3 Cd at 2.91 to 3.21 Å and 2 S at 3.10 to 3.26 Å, and 4 O atoms have moved 0.6 to 0.8 Å away from it.", "From its element at 0 K, whatever else that would form, it costs 0.55 eV less.", "At a charge of 0 the defect can capture a hole from the valence-band top, which frees 3.35 eV. The atoms then move, by 8.7 amu^½ Å in mass-weighted distance, and give 1.36 eV to phonons, so the emission peaks at 1.99 eV. Of that relaxation, 0.42 eV is the correction for the cell's size, mostly for the ions' polarisation beyond it. The motion and its forces are only those within the cell. By the forces that set off that motion, the phonons' mean energy is 50 meV. That makes the band 0.61 eV wide at half its height in the cold, and 0.71 eV at 300 K. The classical barrier to capture and the Huang–Rhys factor are too sensitive to the small forces that were left on the initial structure to be given. Any error in HSE06's gap passes into these energies. This capture is at the level (+1/0), 3.35 eV above the valence-band top and 1.22 eV below the conduction-band bottom. That isn't among the levels above, since the state at a charge of +1 misses being stable by 0.20 eV where it comes nearest. In that state, with one unpaired electron and 35% of the atoms' spin on one Cd, it has 2 H at 2.31 Å, 6 O at 2.42 to 2.50 Å, 2 Cd at 3.00 to 3.07 Å and 1 S at 3.04 Å. Stiff modes rule the phonons' mean energy, and far softer ones the atoms' motion, so a Huang–Rhys factor made from that energy couldn't be trusted. The hole is taken from its band's edge, though by this method it first traps itself in this crystal, by 0.66 eV, which would lower the zero-phonon line by as much. In our tests in GaN, this method's emission peaks were 0.15 to 0.9 eV too low.", "No run was made at a negative charge, since the search stops where PBEsol shows no level of the defect's own for more electrons, so such a state isn't ruled out.", "H₂ and O₂ are taken as no richer than at 1000 K and 1 bar, and all else is at 0 K. With the Fermi level less than 1.88 eV above the valence-band top its energy is below zero, so it would form until it had pushed the Fermi level back.", "Each charge's spin was chosen at a k-point that splits degenerate levels, and in PBEsol unless another came close there, so a higher one may be the true one. Only its likeliest places were calculated, so a lower one may have been missed. Only the nearest neighbours are listed, so longer bonds may be left out. HSE06 often makes so wide a gap too narrow, by a few tenths of an eV or, in the widest, by over 2 eV, so levels may lie further from one edge or both than is given, and one just inside the true gap may be missed. The edges' error also passes into the formation energies of charged states, and of those with a shallow or localised carrier."]}, "run_times": {"this_property": ["Our DFT code, r²SCAN single point (22 atoms, 36 k-points): 15 s on 4 vCPUs (Intel Xeon).", "Our DFT code, HSE06 single point with band energies (22 atoms, 3×3×3 k-mesh, bands at 1 k-point): 52 s on 16 vCPUs (AMD EPYC).", "Our DFT code, r²SCAN single point with band energies (22 atoms, 75 k-points, bands at 4 k-points): 21 s on 4 vCPUs (Intel Xeon).", "Our DFT code, r²SCAN DFPT Γ-point phonons, permittivity and Born charges with their ground state (22 atoms, 36 k-points, further k-points of its own for the field's response): 46 s on 16 vCPUs (AMD EPYC).", "pydefect, finite-size charge corrections, 9 runs: 2 to 3 s each on 4 vCPUs, summing to 19 s.", "Our DFT code, r²SCAN single point, 4 runs (1 k-point): from 32 s (89 atoms, charged cell) to 66 s (89 atoms, spin-polarised, charged cell) on 4 vCPUs (Intel Xeon), summing to 3.1 min.", "Its runs, timed or not, include those on the perfect crystal, and any on an element, but not those behind its hull of competing phases."]}}